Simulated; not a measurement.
{"formula": "YAg3Sc2Te6", "space_group": "C2/m", "property": "band gap under pressure", "method": {"name": "r²SCAN+rVV10, from cells of slightly less and more volume with the shape and atoms relaxed, at 0 K", "program": "dft", "known_error": "In our tests of r²SCAN on nine mostly stiff crystals without moments, the gap's dE/d ln V was on average 1.0 eV from the measured one and its dE/dP 7 meV per GPa, though a soft crystal's error per GPa can be many times that."}, "notes": ["The slopes leave out spin–orbit coupling, which can change them.", "The remaining notes are on the crystal's structure and ground state.", "r²SCAN+rVV10 puts Cu's and Ag's filled d levels too high, so such a compound's gap is typically 0.6 to 1.1 eV too narrow, and can close.", "With spin–orbit coupling a gap in r²SCAN+rVV10 is usually too narrow, so it needn't be nearer the real one than the gap without."], "values": {"gap_slope_with_pressure_meV_per_GPa": -40.6, "gap_slope_with_log_volume_eV": 2.32, "least_direct_gap_slope_with_log_volume_eV": 1.73, "hydrostatic_bulk_modulus_GPa": 57.0}, "structure": {"cell": {"a": 7.364, "b": 12.762, "c": 7.355, "beta": 109.26}, "sites": [["Ag", "2a", 0, 0, 0], ["Ag", "4g", 0, 0.3398, 0], ["Y", "2d", 0, 0.5, 0.5], ["Sc", "4h", 0, 0.1679, 0.5], ["Te", "4i", 0.2351, 0, 0.7462], ["Te", "8j", 0.246, 0.1729, 0.2541]], "relaxed_in": "r²SCAN+rVV10", "starting_structure": "a calculated one from the Alexandria database"}, "ground_state": {"method": "r²SCAN+rVV10", "program": "dft", "energy_above_hull_meV_per_atom": 65, "band_gap_eV": 0.71, "band_gap_with_spin_orbit_eV": 0.47, "magnetic_order": "none"}, "notes_on_the_results": {"notes": ["With 2% less and more volume (steps of 0.02 in ln V), and the shape and atoms relaxed, the pressure changes by +1.20 and −1.08 GPa, which is a bulk modulus of 57.0 GPa. Each 1% of volume changes a by 0.29%, b by 0.30% and c by 0.38%, and the angles too.", "The r²SCAN+rVV10 gap changes by −47 meV when squeezed and by +46 meV when stretched, so dE/d ln V is 2.32 eV and dE/dP is −40.6 meV per GPa.", "The least direct gap changes by −35 meV when squeezed and by +34 meV when stretched, so its dE/d ln V is 1.73 eV and its dE/dP is −30.3 meV per GPa."]}, "run_times": {"this_property": ["r²SCAN+rVV10 relaxation in a fixed cell, 9 runs (12 atoms, 5×5×5 k-mesh): from 20 s to 27 s (both of those: 3 steps) on 16 vCPUs (Intel Xeon), summing to 3.5 min.", "r²SCAN+rVV10 single point with band energies, 3 runs (12 atoms, 80 k-points, bands at 27 k-points): 5 to 13 s each on 16 vCPUs, summing to 29 s.", "Together these used 63 vCPU-minutes."]}}